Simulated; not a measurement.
{"material": "Fm-3m Ir(111) on Pnma MoGe₂(001)", "family": "joints between two conductors", "design": {"substrate": "MoGe2", "film": "Ir", "fit": 1}, "method": "One abrupt interface between two stoichiometric slabs in vacuum, at 0 K, with the film strained to the substrate. Indices are on the axes of each space group's standard setting. Each crystal was relaxed beforehand in r²SCAN+rVV10 in VASP. The learned potential PET-MAD ranked its faces and endings, and with D3 chose the arrangement, and but for magnetic metals and some other magnets set the film's thinning and inner displacements and each slab's far face, which DFT holds as they are. r²SCAN+rVV10 in our DFT code (PAW, 480 eV, dipole correction) relaxed up to 6 Å on each side of the interface, and the same atoms of each slab alone, for up to three pairs of endings. The values are those of the pair with the highest work of separation less the cost of its two cuts, which is the potential's less what the bare slabs gain in DFT.", "check_against_measurements": {"summary": "The works were compared with published values for 30 pairs. The 6 pairs of solid elements, whose values rest on estimated surface energies, were 0.27 J/m² off (root mean square), but the 24 of a metal on a carbide, nitride or boride, mostly measured as liquid drops and then raised by 28% (the median by which the solid metals' calculated surface energies exceed their liquids' measured surface tensions), were 1.3 J/m² too high on average, and their differences hardly beat predicting none (1.15 against 1.26 J/m²). The work functions of 41 faces, nearly all of elements, were 0.31 eV off, and 0.11 eV too low on average. Works between other compounds, and the distance, are unchecked. About a fifth of the library was added after this comparison: most of its magnets, ordered alloys and semimetals, every crystal of over 24 atoms, and those with Pr, Nd or a noble gas.", "properties": {"work of separation": {"bar": "missed, with an error in a change of 1.18 J/m², against a bar of 0.45 and 1.44 for predicting no change", "least_change_taken_as_resolved": "1.45 J/m²"}, "contact potential": {"bar": "missed, with an error in a change of 0.41 eV, against a bar of 0.30 and 0.82 for predicting no change", "least_change_taken_as_resolved": "0.45 eV"}}}, "warnings": ["Nothing tests how far the two crystals would react in time, or whether this interface could be grown. Other faces, endings or oxygen contents can give very different values."], "substrate": {"formula": "MoGe2", "space_group": "Pnma", "lattice_lengths_A": [6.334, 3.451, 8.56], "face": "(001)", "cells_in_the_ending": 1, "outer_planes_before_relaxing": "Ge, Mo at 0.3 Å, Mo at 1.7 Å, Ge at 2.0 Å", "on_the_relaxed_bare_face": "each element's outermost atom lies at a depth of 0.0 Å for Ge and 0.3 Å for Mo", "bare_work_function_eV": 4.28}, "film": {"formula": "Ir", "space_group": "Fm-3m", "lattice_lengths_A": [3.833, 3.833, 3.833], "face": "(111)", "cells_in_the_ending": 1, "outer_planes_before_relaxing": "Ir, Ir at 2.2 Å", "note": "The lattice lengths are the unstrained crystal's, and the bare levels the strained film's.", "bare_work_function_eV": 5.64}, "fit": "7 cells of Ir(111) on 2 of MoGe₂(001), with [12-3] along [010], in 43.7 Å² and 78 atoms; the film is strained by +2.0% and −3.7% in the plane and +0.5% along its normal", "values": {"work_of_separation_J_per_m2": 4.27, "shortest_distance_across_A": 2.44, "contact_potential_eV": 1.36}, "standard_errors": {}, "definitions": {"work_of_separation_J_per_m2": "The energy to part the interface into two relaxed slabs, with the film still strained.", "shortest_distance_across_A": "The shortest distance between an atom of the substrate and one of the film.", "contact_potential_eV": "The film's work function less the substrate's, on the bare faces that join."}, "search": ["the learned potential PET-MAD, with D3's dispersion, relaxed 32 placings of 2 pairs of endings, and has a work of separation of 4.34 J/m² for this one", "MoGe₂ ends, before relaxing and in one cell of its face, in Ge, Mo at 0.3 Å, Mo at 1.7 Å, Ge at 2.0 Å"], "other_endings": ["in the same DFT with MoGe₂ ending in Ge, Ge at 0.7 Å, Ge at 1.5 Å, Mo at 1.8 Å, which ranks 0.77 J/m² behind: contact potential +0.32 eV and work of separation 3.40 J/m², with a bare work function of 5.32 eV for MoGe₂ and Ir–Ge nearest across (its joined cell's furthest atom, of Ge, moved 0.82 Å)"], "bonding": "shortest distance across 2.44 Å (Ir–Ge, the film's atom first); contacts within 1.17 times their covalent radii and 0.7 Å of both atoms' shortest: Ir–Ge 13.7 per nm² at 2.44–2.74 Å, Ir–Mo 18.3 per nm² at 2.54–3.12 Å", "structure": {"cell_A": [[-6.903, 0.0, 0.0], [-3.451, -6.334, 0.0], [0.0, 0.0, 38.4]], "symbols": "Ge Ge Ge Mo Mo Ge Ge Ge Ge Mo Mo Ge Ge Ge Ge Mo Mo Ge Ge Ge Ge Mo Mo Ge Ge Ge Ge Mo Mo Ge Ge Ge Ge Mo Mo Ge Ir Ir Ir Ir Ir Ir Ir Ir Ir Ir Ir Ir Ir Ir Ir Ir Ir Ir Ir Ir Ir Ir Ir Ir Ir Ir Ir Ir Ir Ir Ir Ir Ir Ir Ir Ir Ir Ir Ir Ir Ir Ir", "substrate_atoms": 36, "positions_from_the_learned_potential_A": [[-6.03, -0.87, 6.64], [-4.31, -5.49, 7.4], [-6.04, -3.46, 8.43], [-4.31, -1.53, 8.66], [-4.31, -4.74, 9.94], [-6.04, -0.4, 10.28], [-4.31, -2.3, 11.09], [-6.04, -4.02, 11.79], [-4.31, -5.93, 12.57], [-6.04, -1.58, 12.91], [-6.03, -4.75, 14.26], [-4.32, -2.76, 14.58], [-6.03, -0.87, 15.4], [-4.33, -5.47, 16.09], [-6.05, -3.55, 17.0], [-4.28, -1.57, 17.23], [-4.19, -4.61, 18.55], [-6.07, -0.4, 18.71], [-2.58, -0.87, 6.64], [-7.76, -5.49, 7.4], [-2.59, -3.46, 8.43], [-0.86, -1.53, 8.66], [-7.76, -4.74, 9.94], [-2.59, -0.4, 10.28], [-7.76, -2.3, 11.09], [-2.59, -4.02, 11.79], [-7.77, -5.93, 12.57], [-2.59, -1.58, 12.91], [-9.5, -4.76, 14.24], [-7.76, -2.76, 14.58], [-2.59, -0.86, 15.37], [-7.75, -5.47, 16.05], [-2.6, -3.55, 16.76], [-0.9, -1.6, 17.2], [-7.95, -4.71, 18.49], [-2.55, -0.21, 18.62], [-8.19, -5.2, 31.76], [-8.66, -3.7, 29.58], [-2.72, -4.92, 27.38], [-8.13, -5.24, 25.13], [-8.6, -3.72, 22.93], [-9.54, -4.99, 20.7], [-7.69, -2.48, 31.76], [-1.26, -0.99, 29.58], [-2.23, -2.21, 27.38], [-7.63, -2.52, 25.16], [-1.22, -1.02, 22.96], [-2.15, -2.53, 19.78], [-5.72, -4.29, 31.76], [-6.19, -2.8, 29.58], [-7.16, -4.02, 27.38], [-5.67, -4.33, 25.14], [-6.13, -2.81, 22.99], [-7.09, -4.0, 20.75], [-5.23, -1.58, 31.76], [-5.7, -0.08, 29.58], [-6.67, -1.3, 27.38], [-5.16, -1.6, 25.15], [-5.64, -0.13, 22.88], [-6.76, -1.48, 20.76], [-3.26, -3.39, 31.76], [-3.73, -1.89, 29.58], [-4.69, -3.11, 27.38], [-3.19, -3.41, 25.14], [-3.65, -1.91, 22.9], [-4.61, -3.16, 20.7], [-2.76, -0.67, 31.76], [-6.69, -5.51, 29.58], [-4.2, -0.4, 27.38], [-2.7, -0.71, 25.15], [-6.63, -5.56, 22.91], [-4.17, -0.58, 20.51], [-3.75, -6.1, 31.76], [-4.22, -4.61, 29.58], [-5.19, -5.83, 27.38], [-3.68, -6.12, 25.12], [-4.15, -4.6, 22.96], [-5.14, -5.84, 20.81]], "relaxed_positions_A": [[-6.03, -0.87, 6.64], [-4.31, -5.49, 7.4], [-6.04, -3.46, 8.43], [-4.31, -1.53, 8.66], [-4.31, -4.74, 9.94], [-6.04, -0.4, 10.28], [-4.31, -2.3, 11.09], [-6.04, -4.02, 11.79], [-4.31, -5.93, 12.57], [-6.04, -1.58, 12.91], [-6.04, -4.74, 14.26], [-4.32, -2.77, 14.58], [-6.04, -0.88, 15.4], [-4.32, -5.48, 16.06], [-6.04, -3.56, 16.88], [-4.29, -1.58, 17.22], [-4.27, -4.65, 18.51], [-6.07, -0.33, 18.67], [-2.58, -0.87, 6.64], [-7.76, -5.49, 7.4], [-2.59, -3.46, 8.43], [-0.86, -1.53, 8.66], [-7.76, -4.74, 9.94], [-2.59, -0.4, 10.28], [-7.76, -2.3, 11.09], [-2.59, -4.02, 11.79], [-7.77, -5.93, 12.57], [-2.59, -1.58, 12.91], [-9.5, -4.75, 14.25], [-7.77, -2.76, 14.58], [-2.6, -0.88, 15.38], [-7.76, -5.48, 16.04], [-2.63, -3.55, 16.77], [-0.92, -1.62, 17.21], [-7.92, -4.65, 18.46], [-2.57, -0.21, 18.6], [-8.11, -5.22, 31.75], [-8.58, -3.72, 29.58], [-2.64, -4.94, 27.37], [-8.05, -5.25, 25.13], [-8.52, -3.74, 22.92], [-9.48, -4.99, 20.67], [-7.62, -2.5, 31.75], [-1.19, -1.01, 29.58], [-2.15, -2.23, 27.37], [-7.56, -2.54, 25.16], [-1.13, -1.06, 22.94], [-2.04, -2.47, 19.84], [-5.65, -4.31, 31.75], [-6.12, -2.82, 29.58], [-7.08, -4.04, 27.37], [-5.59, -4.35, 25.14], [-6.05, -2.85, 22.97], [-7.01, -4.04, 20.75], [-5.15, -1.6, 31.75], [-5.62, -0.1, 29.58], [-6.59, -1.32, 27.37], [-5.09, -1.61, 25.14], [-5.57, -0.14, 22.88], [-6.64, -1.49, 20.74], [-3.18, -3.41, 31.75], [-3.65, -1.91, 29.58], [-4.62, -3.13, 27.37], [-3.12, -3.43, 25.14], [-3.58, -1.93, 22.9], [-4.53, -3.21, 20.71], [-2.69, -0.69, 31.75], [-6.61, -5.53, 29.58], [-4.12, -0.42, 27.37], [-2.62, -0.72, 25.14], [-6.56, -5.58, 22.9], [-4.09, -0.59, 20.55], [-3.67, -6.12, 31.75], [-4.14, -4.63, 29.58], [-5.11, -5.85, 27.37], [-3.61, -6.15, 25.13], [-4.08, -4.63, 22.95], [-5.06, -5.9, 20.8]], "largest_force_eV_per_A": 0.063}, "run_times": ["structure search with the learned potential PET-MAD and D3 (78 atoms): 207 s on 16 vCPUs (AMD EPYC).", "r²SCAN+rVV10 relaxation of a slab in our DFT code, 5 runs (36 to 78 atoms): 48 to 545 s each on 16 vCPUs (AMD EPYC, Intel Xeon).", "r²SCAN+rVV10 single point of a slab in our DFT code, 5 runs (36 to 78 atoms): 43 to 188 s each on 16 vCPUs (AMD EPYC, Intel Xeon)."]}